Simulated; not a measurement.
{"formula": "BiAsO4", "space_group": "P2_1/c", "property": "point defect", "of": {"defect": "Mo on As's site"}, "method": {"name": "r²SCAN supercell at one k-point, searched from several starting structures in PBEsol, corrected for its size, and set against HSE06's band edges", "program": "VASP 6.6.1, with our DFT code for the band edges and the permittivity, and pydefect 0.10.1 for the correction"}, "notes": ["Charges from +1 to −3 were calculated, in a supercell of 72 atoms whose images lie 9.9 Å apart. There, at one mean-value k-point, away from Γ, VASP relaxed 22 defect structures with PBEsol, and then, with r²SCAN, the best at each charge that the defect held. A relaxation stops, often at its first step in the second functional, once it is predicted to gain under 4 meV more in the first or 8 meV in the second, and that gain is counted. One that runs out of steps may have up to 50 meV left. The size correction (after Kumagai and Oba) uses a static permittivity of 23 to 73 by axis.", "Where Mo has a partly filled d or f shell, its levels are less sure, since r²SCAN misplaces such a shell.", "The remaining notes are on the crystal's structure and ground state.", "With spin–orbit coupling a gap in r²SCAN is usually too narrow, so it needn't be nearer the real one than the gap without."], "caution": "Some of these results are doubtful; see the notes after them.", "values": {"host_band_gap_eV": 4.82, "stable_charges": [1, -1, -2, -3], "transition_levels": [{"charges": "+1/-1", "above_valence_band_eV": 3.21, "below_conduction_band_eV": 1.6}, {"charges": "-1/-2", "above_valence_band_eV": 3.84, "below_conduction_band_eV": 0.98}, {"charges": "-2/-3", "above_valence_band_eV": 3.92, "below_conduction_band_eV": 0.9}], "formation_energy_with_fermi_level_at_valence_band_top_eV": {"+1": -2.56, "-1": 3.87, "-2": 7.71, "-3": 11.63}, "formation_energy_with_fermi_level_in_mid_gap_eV": -0.15, "growth_for_these_energies": {"favours_the_defect": "most", "chemical_potentials_from_elements_at_0_K_eV": {"Mo": -3.1, "As": -0.5}, "in_equilibrium_with": ["solid As₂O₃ from the Materials Project", "solid Bi₂MoO₆ from the Materials Project", "solid Bi₂Mo₂O₉ from the Materials Project"]}, "unpaired_electrons": {"+1": 0, "-1": 0, "-2": 1, "-3": 0}}, "structure": {"cell": {"a": 6.744, "b": 7.206, "c": 8.301, "beta": 126.66}, "sites": [["Bi", "4e", 0.1971, 0.1323, 0.2824], ["As", "4e", 0.3137, 0.6636, 0.202], ["O", "4e", 0.1347, 0.6433, 0.6124], ["O", "4e", 0.1629, 0.5035, 0.2372], ["O", "4e", 0.3599, 0.6018, 0.0267], ["O", "4e", 0.3878, 0.2076, 0.1084]], "relaxed_in": "r²SCAN", "starting_structure": "a measured one from the Crystallography Open Database"}, "ground_state": {"method": "r²SCAN", "program": "our DFT code", "energy_above_hull_meV_per_atom": 0, "magnetic_order": "none"}, "notes_on_the_results": {"notes": ["Aligned by the mean electrostatic potential, HSE06's valence-band top lies 0.63 eV below r²SCAN's, and its conduction-band bottom 0.27 eV above r²SCAN's, whose gap is 3.92 eV with the supercell's settings. These values leave out spin–orbit coupling, which narrows the ground state's gap by 0.48 eV. Unless it is said below, a deep level stays put while those edges move, so its depth changes by that edge's shift.", "The level (+1/−1) takes more than one electron at once (negative U), and there the charge 0 lies 0.18 eV higher with its electron self-trapped (and its self-interaction taken out).", "At a charge of +1, it has 4 O at 1.76 to 1.79 Å, where As had 4 O at 1.67 to 1.72 Å. At a charge of −1, it has 5 O at 1.77 to 1.96 Å, where As had 4 O at 1.67 to 1.72 Å, and lies 0.3 Å off the site, and one O atom has moved 1.1 Å towards the defect's site. At a charge of −2, with one unpaired electron and 79% of the atoms' spin on one Mo, it has 5 O at 1.78 to 2.01 Å, where As had 4 O at 1.67 to 1.72 Å, and one O atom has moved 1.2 Å towards the defect's site. At a charge of −3, it has 6 O at 1.77 to 2.10 Å, where As had 4 O at 1.67 to 1.72 Å, and 2 O atoms have moved 1.0 to 1.3 Å towards the defect's site.", "The following capture's numbers are only for information, and aren't settled, since one of its two states is never stable. At a charge of 0 the defect can capture a hole from the valence-band top, which frees 3.39 eV. The atoms then move, by 4.8 amu^½ Å in mass-weighted distance, and give 1.14 eV to phonons, so the emission peaks at 2.25 eV. Of that relaxation, 0.39 eV is the correction for the cell's size, mostly for the ions' polarisation beyond it. The motion and its forces are only those within the cell. By the forces that set off that motion, the phonons' mean energy is 60 meV, and so the Huang–Rhys factor is 19. That makes the band 0.62 eV wide at half its height in the cold, and 0.68 eV at 300 K. The two states' parabolas cross 1.1 eV up, which is the classical barrier to capture without light. Any error in HSE06's gap passes into these energies. This capture is at the level (+1/0), 3.39 eV above the valence-band top and 1.43 eV below the conduction-band bottom. That isn't among the levels above, since the state at a charge of 0 misses being stable by 0.18 eV where it comes nearest. In that state the electron traps itself. 65% of its orbital is on one Mo, with 8% on one Bi nearby. The Mo's 4 bonds to O, of 1.76 to 1.79 Å, lengthen by between 0.00 and 0.09 Å. Farther out, one Bi at 3.40 Å moves most, by 0.21 Å.", "With the Fermi level at the valence-band top, the formation energy is 0.83 eV at a charge of 0. By these runs that charge is never stable.", "O₂ is taken as no richer than at 1000 K and 1 bar, and all else is at 0 K. With the Fermi level less than 2.56 eV above the valence-band top, or less than 0.97 eV below the conduction-band bottom, its energy is below zero, so it would form until it had pushed the Fermi level back.", "By this method, the last electron at a charge of −2 and −3 is bound hardly more deeply, if at all, than one that traps itself in the perfect crystal, which gains 0.97 eV with its self-interaction avoided. So it may belong or pass to the host, and those charges may not be stable. The charge −2 is stable by only 0.04 eV, which is within this method's error, so it may not be stable at all. Only the nearest neighbours are listed, so longer bonds may be left out. In such a compound of Bi, HSE06's gap may be too wide as well as too narrow, and the levels' depths err with it. The edges' error also passes into the formation energies of charged states, and of those with a shallow or localised carrier.", "Another form of this crystal is 1 meV per atom lower, so this one may be unstable to a distortion that this supercell can't hold.", "The remaining notes are on the crystal's structure and ground state.", "Without spin–orbit coupling, a wide gap in r²SCAN of an oxide of Bi is typically within about 10% of the measured edge of absorption."], "on_the_method": {"known_error": "Twenty donors' levels were 0.15 eV from measured ones on average, but the seven deeper than 0.1 eV were 0.4 off and the worst 1.4; formation energies were 0.5 eV off for Schottky and Frenkel pairs, nearly all in halides, and a like calculation of neutral oxygen vacancies was 0.8 eV off."}}, "run_times": {"this_property": ["Our DFT code, r²SCAN single point (24 atoms, 36 k-points): 14 s on 4 vCPUs (AMD EPYC).", "Our DFT code, HSE06 single point with band energies (24 atoms, 20 k-points, bands at 5 k-points): 2.2 min on 16 vCPUs (AMD EPYC).", "Our DFT code, r²SCAN single point with band energies (24 atoms, 60 k-points, bands at 4 k-points): 23 s on 4 vCPUs (AMD EPYC).", "Our DFT code, r²SCAN DFPT Γ-point phonons, permittivity and Born charges with their ground state (24 atoms, 36 k-points, further k-points of its own for the field's response): 76 s on 16 vCPUs (AMD EPYC).", "pydefect, finite-size charge corrections, 32 runs: 2 to 5 s each on 4 vCPUs (AMD EPYC), summing to 84 s.", "Its runs, timed or not, include those on the perfect crystal, and any on an element, but not those behind its hull of competing phases."]}}